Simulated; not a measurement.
{"series": "On β-ZrF₄(-111), one Zr atom takes one hfac after another", "what_changes": "their number", "about": "These values are gathered from the members' own records, and the series may have further members that aren't given here. A pair of members is compared in the methods that have both. The methods disagree on it if two put it in opposite orders, each by more than any stated margin, and it's otherwise too close to tell if one is within that margin. Signs are counted likewise. A percentage is null where the mean size is within the margin. Agreement between methods doesn't show that they're right.", "quantities": [{"quantity": "the energy to take up the last ligand from its acid, in eV", "methods_and_checks": ["A model of a step in thermal atomic layer etching. Materials and reagents are varied systematically, so this pair needn't be a known or workable etch. Each value is the energy of its equation's right side less the left, so a large positive one is a very unfavourable step. What isn't in square brackets is a gas. Each gas is the one written molecule, though some would condense or form dimers, as those of Al and Ga do strongly. Plane-wave PAW DFT, with no zero-point terms. Learned potentials proposed the structures, r²SCAN+rVV10 converged them, and any other method is a single point on those. RPBE has no dispersion term, so can put a state that dispersion binds, as it does a large adsorbed molecule, far too high. This sort missed our check against the temperatures at which chlorosilanes and TiCl₄ begin to etch fluoride powders, which tests only an order. Over 17 cases, the energy of an atom's whole removal from one flat face in r²SCAN+rVV10 put 28 of 38 like pairs (74%) in the measured order, where the mark was 75% and chance gives 50%. Those cases rest on seven slabs, and no other ligand or sort of surface was tested. With two or more ligands on the atom, one search alone can miss a far lower form. "], "members": [{"member": "1", "note": "[surface] + Hhfac → [Zr with 1 hfac] + HF. hfac is hexafluoroacetylacetonate.", "r²SCAN+rVV10": -0.15, "HSE06-D3(BJ)": -0.17, "rev-vdW-DF2": 0.02, "RPBE": 0.65, "ωB97M-V": -0.18}, {"member": "2", "note": "[Zr with 1 hfac] + Hhfac → [Zr with 2 hfac] + HF. hfac is hexafluoroacetylacetonate.", "r²SCAN+rVV10": 0.12, "HSE06-D3(BJ)": 0.13, "rev-vdW-DF2": 0.18, "RPBE": 1.02, "ωB97M-V": 0.1}, {"member": "3", "note": "[Zr with 2 hfac] + Hhfac → [Zr with 3 hfac] + HF. With 3 hfac, the Zr atom has moved 2.3 Å from its site, and is already partly removed. hfac is hexafluoroacetylacetonate. By a learned potential, the surface with 3 hfac on its Zr atom and 3 F fewer is metastable by about 0.4 eV.", "r²SCAN+rVV10": -0.08, "HSE06-D3(BJ)": 0.2, "rev-vdW-DF2": 0.08, "RPBE": 1.0, "ωB97M-V": -0.14}, {"member": "4", "note": "[Zr with 3 hfac] + Hhfac → [Zr with 4 hfac] + HF. With 3 hfac, the Zr atom has moved 2.3 Å from its site, and is already partly removed. With 4 hfac, the Zr atom has moved 4.6 Å from its site, and is already partly removed. hfac is hexafluoroacetylacetonate. By a learned potential, the surface with 3 hfac on its Zr atom and 3 F fewer is metastable by about 0.4 eV. Its own record lists a doubt.", "r²SCAN+rVV10": 1.03, "HSE06-D3(BJ)": 0.75, "rev-vdW-DF2": 0.71, "RPBE": 0.1, "ωB97M-V": 1.09}], "agreement": {"margin": 0.03, "all methods but RPBE": {"on_each_member's_sign": {"agree": 2, "disagree": 1, "too_close_to_tell": 1}, "on_each_pair's_order": {"agree": 5, "disagree": 1}}, "all methods": {"on_each_member's_sign": {"agree": 2, "disagree": 2}, "on_each_pair's_order": {"agree": 2, "disagree": 4}}, "HSE06-D3(BJ) against r²SCAN+rVV10": {"on_each_member's_sign": {"agree": 3, "disagree": 1}, "on_each_pair's_order": {"agree": 5, "disagree": 1}, "mean_difference": -0.0025, "mean_absolute_difference_as_percent_of_the_mean_size": 42.8, "mean_absolute_difference_in_changes_between_members_as_percent_of_their_mean_size": 45.7}, "rev-vdW-DF2 against r²SCAN+rVV10": {"on_each_member's_sign": {"agree": 2, "disagree": 1, "too_close_to_tell": 1}, "on_each_pair's_order": {"agree": 6, "disagree": 0}, "mean_difference": 0.0175, "mean_absolute_difference_as_percent_of_the_mean_size": 51.4, "mean_absolute_difference_in_changes_between_members_as_percent_of_their_mean_size": 42.0}, "ωB97M-V against r²SCAN+rVV10": {"on_each_member's_sign": {"agree": 4, "disagree": 0}, "on_each_pair's_order": {"agree": 6, "disagree": 0}, "mean_difference": -0.0125, "mean_absolute_difference_as_percent_of_the_mean_size": 12.3, "mean_absolute_difference_in_changes_between_members_as_percent_of_their_mean_size": 9.9}, "RPBE against r²SCAN+rVV10": {"on_each_member's_sign": {"agree": 2, "disagree": 2}, "on_each_pair's_order": {"agree": 2, "disagree": 3, "too_close_to_tell": 1}, "mean_difference": 0.463, "mean_absolute_difference_as_percent_of_the_mean_size": 268.8, "mean_absolute_difference_in_changes_between_members_as_percent_of_their_mean_size": 163.9}}}, {"quantity": "the energy for the atom to leave with its ligands, in eV", "methods_and_checks": ["A model of a step in thermal atomic layer etching. Materials and reagents are varied systematically, so this pair needn't be a known or workable etch. Each value is the energy of its equation's right side less the left, so a large positive one is a very unfavourable step. What isn't in square brackets is a gas. Each gas is the one written molecule, though some would condense or form dimers, as those of Al and Ga do strongly. Plane-wave PAW DFT, with no zero-point terms. Learned potentials proposed the structures, r²SCAN+rVV10 converged them, and any other method is a single point on those. RPBE has no dispersion term, so can put a state that dispersion binds, as it does a large adsorbed molecule, far too high. This sort missed our check against the temperatures at which chlorosilanes and TiCl₄ begin to etch fluoride powders, which tests only an order. Over 17 cases, the energy of an atom's whole removal from one flat face in r²SCAN+rVV10 put 28 of 38 like pairs (74%) in the measured order, where the mark was 75% and chance gives 50%. Those cases rest on seven slabs, and no other ligand or sort of surface was tested. With two or more ligands on the atom, one search alone can miss a far lower form. "], "members": [{"member": "1", "note": "[Zr with 1 hfac] → [vacancy] + ZrF₃(hfac).", "r²SCAN+rVV10": 2.81, "HSE06-D3(BJ)": 2.51, "rev-vdW-DF2": 2.02, "RPBE": 0.11, "ωB97M-V": 2.8}, {"member": "2", "note": "[Zr with 2 hfac] → [vacancy] + ZrF₂(hfac)₂.", "r²SCAN+rVV10": 2.35, "HSE06-D3(BJ)": 2.11, "rev-vdW-DF2": 1.61, "RPBE": -0.73, "ωB97M-V": 2.31}, {"member": "3", "note": "[Zr with 3 hfac] → [vacancy] + ZrF(hfac)₃. With 3 hfac, the Zr atom has moved 2.3 Å from its site, and is already partly removed. By a learned potential, the surface with 3 hfac on its Zr atom and 3 F fewer is metastable by about 0.4 eV.", "r²SCAN+rVV10": 2.33, "HSE06-D3(BJ)": 1.88, "rev-vdW-DF2": 1.55, "RPBE": -1.26, "ωB97M-V": 2.32}, {"member": "4", "note": "[Zr with 4 hfac] → [vacancy] + Zr(hfac)₄. With 4 hfac, the Zr atom has moved 4.6 Å from its site, and is already partly removed. Its own record lists a doubt.", "r²SCAN+rVV10": 1.21, "HSE06-D3(BJ)": 1.1, "rev-vdW-DF2": 0.83, "RPBE": -0.85, "ωB97M-V": 1.07}], "agreement": {"margin": 0.03, "all methods but RPBE": {"on_each_member's_sign": {"agree": 4, "disagree": 0}, "on_each_pair's_order": {"agree": 5, "disagree": 0, "too_close_to_tell": 1}}, "all methods": {"on_each_member's_sign": {"agree": 1, "disagree": 3}, "on_each_pair's_order": {"agree": 4, "disagree": 1, "too_close_to_tell": 1}}, "HSE06-D3(BJ) against r²SCAN+rVV10": {"on_each_member's_sign": {"agree": 4, "disagree": 0}, "on_each_pair's_order": {"agree": 5, "disagree": 0, "too_close_to_tell": 1}, "mean_difference": -0.275, "mean_absolute_difference_as_percent_of_the_mean_size": 12.6, "mean_absolute_difference_in_changes_between_members_as_percent_of_their_mean_size": 22.4}, "rev-vdW-DF2 against r²SCAN+rVV10": {"on_each_member's_sign": {"agree": 4, "disagree": 0}, "on_each_pair's_order": {"agree": 5, "disagree": 0, "too_close_to_tell": 1}, "mean_difference": -0.672, "mean_absolute_difference_as_percent_of_the_mean_size": 30.9, "mean_absolute_difference_in_changes_between_members_as_percent_of_their_mean_size": 26.3}, "ωB97M-V against r²SCAN+rVV10": {"on_each_member's_sign": {"agree": 4, "disagree": 0}, "on_each_pair's_order": {"agree": 5, "disagree": 0, "too_close_to_tell": 1}, "mean_difference": -0.05, "mean_absolute_difference_as_percent_of_the_mean_size": 2.3, "mean_absolute_difference_in_changes_between_members_as_percent_of_their_mean_size": 8.7}, "RPBE against r²SCAN+rVV10": {"on_each_member's_sign": {"agree": 1, "disagree": 3}, "on_each_pair's_order": {"agree": 4, "disagree": 1, "too_close_to_tell": 1}, "mean_difference": -2.86, "mean_absolute_difference_as_percent_of_the_mean_size": 131.4, "mean_absolute_difference_in_changes_between_members_as_percent_of_their_mean_size": 103.1}}}, {"quantity": "the energy of the whole removal from this site, in eV", "methods_and_checks": ["A model of a step in thermal atomic layer etching. Materials and reagents are varied systematically, so this pair needn't be a known or workable etch. Each value is the energy of its equation's right side less the left, so a large positive one is a very unfavourable step. What isn't in square brackets is a gas. Each gas is the one written molecule, though some would condense or form dimers, as those of Al and Ga do strongly. Plane-wave PAW DFT, with no zero-point terms. Learned potentials proposed the structures, r²SCAN+rVV10 converged them, and any other method is a single point on those. RPBE has no dispersion term, so can put a state that dispersion binds, as it does a large adsorbed molecule, far too high. This sort missed our check against the temperatures at which chlorosilanes and TiCl₄ begin to etch fluoride powders, which tests only an order. Over 17 cases, the energy of an atom's whole removal from one flat face in r²SCAN+rVV10 put 28 of 38 like pairs (74%) in the measured order, where the mark was 75% and chance gives 50%. Those cases rest on seven slabs, and no other ligand or sort of surface was tested. With two or more ligands on the atom, one search alone can miss a far lower form. "], "members": [{"member": "1", "note": "[surface] + Hhfac → [vacancy] + ZrF₃(hfac) + HF.", "r²SCAN+rVV10": 2.66, "HSE06-D3(BJ)": 2.35, "rev-vdW-DF2": 2.05, "RPBE": 0.76, "ωB97M-V": 2.62}, {"member": "2", "note": "[surface] + 2 Hhfac → [vacancy] + ZrF₂(hfac)₂ + 2 HF.", "r²SCAN+rVV10": 2.33, "HSE06-D3(BJ)": 2.07, "rev-vdW-DF2": 1.81, "RPBE": 0.94, "ωB97M-V": 2.23}, {"member": "3", "note": "[surface] + 3 Hhfac → [vacancy] + ZrF(hfac)₃ + 3 HF.", "r²SCAN+rVV10": 2.23, "HSE06-D3(BJ)": 2.04, "rev-vdW-DF2": 1.83, "RPBE": 1.41, "ωB97M-V": 2.1}, {"member": "4", "note": "[surface] + 4 Hhfac → [vacancy] + Zr(hfac)₄ + 4 HF. Its own record lists a doubt.", "r²SCAN+rVV10": 2.14, "HSE06-D3(BJ)": 2.01, "rev-vdW-DF2": 1.82, "RPBE": 1.93, "ωB97M-V": 1.95}], "agreement": {"margin": 0.03, "all methods but RPBE": {"on_each_member's_sign": {"agree": 4, "disagree": 0}, "on_each_pair's_order": {"agree": 3, "disagree": 0, "too_close_to_tell": 3}}, "all methods": {"on_each_member's_sign": {"agree": 4, "disagree": 0}, "on_each_pair's_order": {"agree": 0, "disagree": 6}}, "HSE06-D3(BJ) against r²SCAN+rVV10": {"on_each_member's_sign": {"agree": 4, "disagree": 0}, "on_each_pair's_order": {"agree": 4, "disagree": 0, "too_close_to_tell": 2}, "mean_difference": -0.223, "mean_absolute_difference_as_percent_of_the_mean_size": 9.5, "mean_absolute_difference_in_changes_between_members_as_percent_of_their_mean_size": 36.7}, "rev-vdW-DF2 against r²SCAN+rVV10": {"on_each_member's_sign": {"agree": 4, "disagree": 0}, "on_each_pair's_order": {"agree": 3, "disagree": 0, "too_close_to_tell": 3}, "mean_difference": -0.463, "mean_absolute_difference_as_percent_of_the_mean_size": 19.8, "mean_absolute_difference_in_changes_between_members_as_percent_of_their_mean_size": 59.6}, "ωB97M-V against r²SCAN+rVV10": {"on_each_member's_sign": {"agree": 4, "disagree": 0}, "on_each_pair's_order": {"agree": 6, "disagree": 0}, "mean_difference": -0.115, "mean_absolute_difference_as_percent_of_the_mean_size": 4.9, "mean_absolute_difference_in_changes_between_members_as_percent_of_their_mean_size": 28.9}, "RPBE against r²SCAN+rVV10": {"on_each_member's_sign": {"agree": 4, "disagree": 0}, "on_each_pair's_order": {"agree": 0, "disagree": 6}, "mean_difference": -1.08, "mean_absolute_difference_as_percent_of_the_mean_size": 46.2, "mean_absolute_difference_in_changes_between_members_as_percent_of_their_mean_size": 339.8}}}, {"quantity": "the energy of the whole removal from the bulk crystal, in eV", "methods_and_checks": ["A model of a step in thermal atomic layer etching. Materials and reagents are varied systematically, so this pair needn't be a known or workable etch. Each value is the energy of its equation's right side less the left, so a large positive one is a very unfavourable step. What isn't in square brackets is a gas. Each gas is the one written molecule, though some would condense or form dimers, as those of Al and Ga do strongly. Plane-wave PAW DFT, with no zero-point terms. Learned potentials proposed the structures, r²SCAN+rVV10 converged them, and any other method is a single point on those. RPBE has no dispersion term, so can put a state that dispersion binds, as it does a large adsorbed molecule, far too high. This sort missed our check against the temperatures at which chlorosilanes and TiCl₄ begin to etch fluoride powders, which tests only an order. Over 17 cases, the energy of an atom's whole removal from one flat face in r²SCAN+rVV10 put 28 of 38 like pairs (74%) in the measured order, where the mark was 75% and chance gives 50%. Those cases rest on seven slabs, and no other ligand or sort of surface was tested. With two or more ligands on the atom, one search alone can miss a far lower form. "], "members": [{"member": "1", "note": "[Zr's share of the crystal] + Hhfac → ZrF₃(hfac) + HF.", "r²SCAN+rVV10": 2.51, "HSE06-D3(BJ)": 2.22, "rev-vdW-DF2": 1.91, "RPBE": 0.61, "ωB97M-V": 2.5}, {"member": "2", "note": "[Zr's share of the crystal] + 2 Hhfac → ZrF₂(hfac)₂ + 2 HF.", "r²SCAN+rVV10": 2.17, "HSE06-D3(BJ)": 1.94, "rev-vdW-DF2": 1.68, "RPBE": 0.8, "ωB97M-V": 2.11}, {"member": "3", "note": "[Zr's share of the crystal] + 3 Hhfac → ZrF(hfac)₃ + 3 HF.", "r²SCAN+rVV10": 2.08, "HSE06-D3(BJ)": 1.91, "rev-vdW-DF2": 1.7, "RPBE": 1.27, "ωB97M-V": 1.98}, {"member": "4", "note": "[Zr's share of the crystal] + 4 Hhfac → Zr(hfac)₄ + 4 HF. Its own record lists a doubt.", "r²SCAN+rVV10": 1.99, "HSE06-D3(BJ)": 1.88, "rev-vdW-DF2": 1.69, "RPBE": 1.78, "ωB97M-V": 1.83}], "agreement": {"margin": 0.03, "all methods but RPBE": {"on_each_member's_sign": {"agree": 4, "disagree": 0}, "on_each_pair's_order": {"agree": 3, "disagree": 0, "too_close_to_tell": 3}}, "all methods": {"on_each_member's_sign": {"agree": 4, "disagree": 0}, "on_each_pair's_order": {"agree": 0, "disagree": 6}}, "HSE06-D3(BJ) against r²SCAN+rVV10": {"on_each_member's_sign": {"agree": 4, "disagree": 0}, "on_each_pair's_order": {"agree": 4, "disagree": 0, "too_close_to_tell": 2}, "mean_difference": -0.2, "mean_absolute_difference_as_percent_of_the_mean_size": 9.1, "mean_absolute_difference_in_changes_between_members_as_percent_of_their_mean_size": 36.4}, "rev-vdW-DF2 against r²SCAN+rVV10": {"on_each_member's_sign": {"agree": 4, "disagree": 0}, "on_each_pair's_order": {"agree": 3, "disagree": 0, "too_close_to_tell": 3}, "mean_difference": -0.443, "mean_absolute_difference_as_percent_of_the_mean_size": 20.2, "mean_absolute_difference_in_changes_between_members_as_percent_of_their_mean_size": 61.2}, "ωB97M-V against r²SCAN+rVV10": {"on_each_member's_sign": {"agree": 4, "disagree": 0}, "on_each_pair's_order": {"agree": 6, "disagree": 0}, "mean_difference": -0.0825, "mean_absolute_difference_as_percent_of_the_mean_size": 3.8, "mean_absolute_difference_in_changes_between_members_as_percent_of_their_mean_size": 29.7}, "RPBE against r²SCAN+rVV10": {"on_each_member's_sign": {"agree": 4, "disagree": 0}, "on_each_pair's_order": {"agree": 0, "disagree": 6}, "mean_difference": -1.07, "mean_absolute_difference_as_percent_of_the_mean_size": 49.0, "mean_absolute_difference_in_changes_between_members_as_percent_of_their_mean_size": 341.2}}}]}